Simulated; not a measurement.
{"fragment": "Al(CH3)3", "formula": "AlC3H9", "covered_by": "F*, 10 in the cell, or 9.8 a nm²", "face": "IrAl(110)", "about": "Part of a network of reactions for the thermal atomic layer deposition of IrAl on itself. The slab was cut from the crystal at rev-vdW-DF2's lattice (a = 3.006 Å), and is 6.5 Å thick, with its lowest 50% of atoms held and Al and Ir outermost. In rev-vdW-DF2 it had the lowest surface energy, by only 1 to 3%, of 8 endings of 5 low-index faces that aren't polar, each in its smallest cell, at chemical potentials midway between those of the film's equilibria with its two neighbouring solids. In rev-vdW-DF2's tests of this slab with Cl, CO and an adatom, a finer k-mesh than the energies' moved an energy of adsorption by up to 0.04 eV (2.2%), a wider cell (where the site was the same) by 0.02 eV (1.0%), and more held layers by 0.08 eV (4.1%), where the percentages are of those energies' mean size.", "method": "Plane-wave PAW DFT in our DFT code. rev-vdW-DF2 made the structures and vibrations, from starts that learned potentials proposed, and r²SCAN+rVV10, optB88-vdW and RPBE are single points on those structures. optB88-vdW is close kin to rev-vdW-DF2, so their agreement shows little. RPBE has no dispersion, so it binds large fragments too weakly, to the slab and to each other. A star marks what is adsorbed. Energies are electronic, with no zero-point energy unless they say so. PET-MAD ran with D3 dispersion. The slab is Al32Ir32, with its lowest 32 atoms held, in a cell of 1.02 nm² by 25 Å, with a dipole correction. Its k-mesh is 2×2 shifted for structures and 3×3 for energies, which are extrapolated from a Gaussian smearing of 0.2 eV. Each energy had a search for lower electronic states. rev-vdW-DF2's also tested for a magnet, and the other methods have spin only where it found one. In a bond or a structure the slab's atoms are marked (s) and the layer's (l), and z is from the slab's highest atom under the layer alone. Atoms count as bonded within 1.22 times the sum of their covalent radii plus 0.1 Å, and hollows of different stacking aren't told apart. Wavenumbers are with the slab held still, so by the reduced mass the stretch of a bond to one of its atoms is too low, by up to about half where that atom is much the lighter. The layer is held still too, so the stretch of a heavy atom's bond to one of its light atoms can be several times too low. The layer's copies are spectators, and whatever the equation names is added to them. Every structure has that same count, which stay whole on the slab but are arranged anew, and its energy is taken against the layer alone, as its own search arranged it, which needn't be the lowest way. What is added can squeeze the spectators into the rest of a small cell, which can cost more than on a wide face at this coverage. Only a metal atom that is added, bare or in a complex, may bond to spectators, and not if one of its ligands is their like. Any other bond to one counts as another species, and so as another step. Whether such a layer would form, or last at a process's temperature, isn't tested here.", "the_layer_alone_in_rev-vdW-DF2": {"copies_by_their_bonds": {"F to 1 Al": 4, "F to 2 Al and 1 Ir": 2, "F to 1 Al and 1 Ir": 2, "F to 2 Al": 2}, "it_rebuilds_the_face": "It moves atoms of the slab by up to about 1.5 Å."}, "known_errors": ["Against 9 binding energies of H, O and small molecules on Ru, Rh and Ir, derived from measurements, the mean absolute error was 0.33 eV (29% of the mean size) in rev-vdW-DF2, 0.49 (43%) in r²SCAN+rVV10, 0.33 (29%) in optB88-vdW and 0.29 (25%) in RPBE. In rev-vdW-DF2, all of them were too strong. RPBE's error is mostly that of NH₃ and two alkanes, which it binds too weakly or not at all. In rev-vdW-DF2, 7 differences between them of over 0.2 eV (0.61 on average) were 25% off, and 100% had the right sign. So rev-vdW-DF2 missed our pass mark (0.2 eV and 25%, with differences under 50% off and 85% right in sign). Trends between faces are barely tested. No measured case had a halogen, a precursor or a large ligand, or was on Mo or a compound.", "In all 26 whole reactions that were checked against tabulated enthalpies (of metal halides, carbonyls and RuO₄), all four methods put the way from the gaseous precursor to the film too far uphill, by a mean 1.6 to 1.9 eV a molecule (47% to 57% of the mean size). Their spread doesn't show this error, and how it's shared among the steps is unknown.", "That check is of clean faces. Among spectators only two values were checked, water's binding among O on Ru and CO's barrier to burning among O on Rh (with 0.44 of a layer, against the measured 0.5), and the mean absolute error was 0.18 eV (20% of the mean size) in rev-vdW-DF2, 0.33 (37%) in r²SCAN+rVV10, 0.18 (21%) in optB88-vdW and 0.27 (30%) in RPBE. These are too few for a pass.", "A lower arrangement may exist. A fragment that is no step's reactant has seldom had such a start.", "Of 161 random states and tops on covered faces, a search twice as long from another seed found one lower by over 0.1 eV for 29 (18%), by 1.12 eV at most, and only a higher one for 25. It found one for 1 of the 2 that had none.", "In 14 random cases with no spin in the narrower cells, VASP's r²SCAN+rVV10 gave the saddles' heights over their two ends within 0.008 eV of this program's on average (1.0% of their mean size), and 0.04 eV at worst."], "search": "The learned potential PET-MAD relaxed 112 starts, and then 96 changes to the lowest. The starts brought the free molecule down onto the layer or into a hole in it, or took its poses from the clean face, so a lower form may lie behind a barrier. One more had DFT's state on the clean face, held while the spectators settled. Some were set aside, as it broke up (25 starts); one of the slab's atoms left its site (4 starts). Another learned potential relaxed the lowest again. DFT relaxed 5 of the proposed structures.", "reaction": "Al(CH3)3(g) → Al(CH3)3*", "its_energy_eV": {"covered": {"rev-vdW-DF2": -2.56, "r²SCAN+rVV10": -3.09, "optB88-vdW": -2.39, "RPBE": -0.92, "range": "2.17 eV, 97% of their mean size (0.70 eV without RPBE)", "signs": "agree"}}, "entrance": "PET-MAD pressed the molecule through the layer onto the slab and lifted it off in several ways, and DFT relaxed only the highest point of the lowest one or two, with the height of its centre held and springs that keep its bonds from stretching far, which can raise it. A point whose layer then moved by over 0.8 Å is passed over, so the easiest way in may be lower. It lay 3.8 Å from the slab, and at -0.25 eV against the free molecule in rev-vdW-DF2. So no clear barrier over the gas was seen, but the potential may hide one further in.", "in_rev-vdW-DF2": {"bonded": "Al to 2 Al and 2 Ir; C to 1 Ir (×2); Al to a spectator's F (×2)", "bonds_to_the_slab_Å": {"Al1–Al(s)": [2.88, 3.01], "Al1–Ir(s)": [2.89, 2.89], "C2–Ir(s)": [2.24], "C6–Ir(s)": [2.22]}, "own_bonds_Å": {"Al1–C2": 2.3, "Al1–C6": 2.38, "Al1–C10": 1.96}, "bader_charge_e": 1.15, "bader_charges_e": {"Al1": 2.37, "C2": -0.47, "C6": -0.4, "C10": -0.68}, "work_function_eV": {"the_layer_alone": 6.72, "with_it": 6.1}, "wavenumbers_cm-1": "55 113 144 151 183 203 247 288 316 336 352 365 392 407 636 686 694 698 704 778 786 1211 1233 1237 1403 1406 1413 1417 1446 1471 2895 2916 2934 2938 2949 3006 3008 3009 3013", "to_the_nearest_spectators_Å": ["Al1–F(l) 1.88", "Al1–F(l) 1.89", "H3–F(l) 2.19"], "structure_Å": "Al1 0.00 0.00 0.97; C2 -1.34 -1.86 0.77; H3 -0.51 -2.15 1.43; H4 -1.97 -1.09 1.25; H5 -1.99 -2.75 0.83; C6 1.39 1.91 0.71; H7 1.97 2.86 0.70; H8 2.02 1.24 1.32; H9 0.49 2.19 1.28; C10 -0.11 0.11 2.92; H11 0.61 0.82 3.35; H12 -1.11 0.43 3.24; H13 0.09 -0.87 3.38; Al(s) -1.61 1.15 -1.29; Al(s) 1.75 -1.19 -0.99; Ir(s) -0.81 -1.49 -1.37; Ir(s) 1.03 1.30 -1.40; F(l) -1.49 1.05 0.51; F(l) 1.58 -1.03 0.82; F(l) 0.82 -3.82 0.94"}, "notes": ["So that value says nothing of the layer's effect, and isn't given."], "doubts": ["Some of these results are doubtful; see the notes after them."], "notes_on_the_results": {"doubts": ["Al(CH3)3*, with the layer, moves an atom of the slab by about 1.41 Å, so it doesn't simply lie on the face as that was cut.", "In rev-vdW-DF2 2 of 5 starts of Al(CH3)3* didn't stay as they were. The lowest of those became Al(CH3)2* + CH3*, 0.03 eV below the given state, which may be short-lived.", "On PET-MAD 28 of 112 starts of Al(CH3)3* broke up, so it may split where it reaches the slab, as most of those starts put it in a ready hole in the layer. Its state is only the lowest that stayed whole."]}, "run_times": ["a search for a fragment's layers with the learned potential PET-MAD (84 atoms): 1,885 s on 16 vCPUs (AMD EPYC).", "anneals by molecular dynamics, and relaxations with a learned potential, and not DFT (74 atoms): 93 s on one shared H100.", "relaxations with a learned potential, and not DFT, 2 runs (74 to 87 atoms): 2 to 4 s each on one shared H100.", "rev-vdW-DF2 relaxation of a slab in our DFT code, 10 runs (74 to 87 atoms): 43 to 657 s each on 16 vCPUs (AMD EPYC, Intel Xeon).", "rev-vdW-DF2 single point on a slab in our DFT code, with a search for lower electronic states, 7 runs (74 to 87 atoms): 20 to 753 s each on 16 vCPUs (AMD EPYC, Intel Xeon).", "a search for a fragment's poses with the learned potential PET-MAD (77 atoms): 707 s on 16 vCPUs (Intel Xeon).", "a search for a fragment's poses among spectators with the learned potential PET-MAD (87 atoms): 1,859 s on 16 vCPUs (Intel Xeon).", "a search for spectators' places around a held fragment with the learned potential PET-MAD (87 atoms): 299 s on 16 vCPUs (AMD EPYC).", "r²SCAN+rVV10 single point on a slab in our DFT code, with a search for lower electronic states, 4 runs (74 to 87 atoms): 118 to 311 s each on 16 vCPUs (AMD EPYC, Intel Xeon).", "optB88-vdW single point on a slab in our DFT code, with a search for lower electronic states, 4 runs (74 to 87 atoms): 34 to 150 s each on 16 vCPUs (AMD EPYC, Intel Xeon).", "RPBE single point on a slab in our DFT code, with a search for lower electronic states, 4 runs (74 to 87 atoms): 24 to 88 s each on 16 vCPUs (AMD EPYC, Intel Xeon).", "rev-vdW-DF2 force constants of an adsorbate by finite differences in our DFT code, 3 runs (87 atoms): 239 to 321 s each on 16 vCPUs (AMD EPYC).", "rev-vdW-DF2 relaxation with a molecule's height held in our DFT code, with the learned potential PET-MAD choosing the steps, 2 runs (87 atoms): 66 to 91 s each on 16 vCPUs (AMD EPYC)."]}